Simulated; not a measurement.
{"formula": "SrCuAg", "space_group": "I-4m2", "property": "plasma frequency and Fermi velocity", "method": {"name": "r²SCAN", "program": "The DFT code and BoltzTraP2 26.3.1", "known_error": "In our tests on 28 metals, its plasma frequencies missed the measured ones by 13% in the median and were mostly too high, most of all in the magnets Fe and FeSn, at 1.7 and 2.6 times the measured."}, "notes": ["BoltzTraP2 interpolated the bands from 161 irreducible k-points. The sums over the Fermi surface are at 300 K, without spin–orbit coupling. The plasma frequency is Drude's, unscreened. All electrons are taken to have one mean free path λ, which isn't calculated. Correlations that make electrons heavier are left out."], "structure": {"cell": {"a": 4.335, "c": 15.768}, "sites": [["Sr", "2a", 0, 0, 0], ["Sr", "2c", 0, 0.5, 0.25], ["Cu", "4e", 0, 0, 0.4246], ["Ag", "4f", 0, 0.5, 0.6627]], "relaxed_in": "r²SCAN", "starting_structure": "a calculated one from the Alexandria database"}, "values": {"plasma_frequency_eV": 4.21, "rms_fermi_velocity_1e5_m_per_s": 6.49, "resistivity_times_mean_free_path_1e-16_ohm_m2": 19.8, "lowest_plasma_frequency_eV": 3.82, "highest_plasma_frequency_eV": 4.88, "resistivity_times_mean_free_path_along_best_axis_1e-16_ohm_m2": 13.6, "resistivity_times_mean_free_path_along_worst_axis_1e-16_ohm_m2": 25.8}, "ground_state": {"method": "r²SCAN", "program": "dft", "energy_above_hull_meV_per_atom": 64, "magnetic_order": "none"}, "notes_on_the_results": {"notes": ["The plasma frequency is 3.82 eV in the ab plane and 4.88 along c, with a root mean square of 4.21. On their own k-mesh, these sums have 0.40 states per eV and atom at the Fermi level.", "The resistivity times λ is 25.8 × 10⁻¹⁶ Ω m² in the ab plane and 13.6 along c, with a harmonic mean of 19.8."]}, "run_times": {"this_property": ["r²SCAN single point with band energies, 2 runs (6 atoms, 400 k-points): 21 s (bands at 60 k-points) and 38 s (bands at 161 k-points) on 4 vCPUs (Intel Xeon).", "r²SCAN single point with band energies (6 atoms, 400 k-points, bands at 320 k-points): 30 s on 16 vCPUs (Intel Xeon).", "BoltzTraP2, band interpolation and Boltzmann transport, 2 runs (6 atoms, 4 bands): 12 s (161 irreducible k-points) and 14 s (60 irreducible k-points) on 4 vCPUs (Intel Xeon).", "Together these used 14 vCPU-minutes."]}}